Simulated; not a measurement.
{"formula": "Sc4ZnAl3", "space_group": "R-3m", "property": "relaxed structure and formation energy", "method": {"name": "r²SCAN", "program": "dft", "known_error": "On alloys and other crystals with few anions or none in our tests, it missed measured formation enthalpies by 0.05 eV per atom and volumes by 1.5% on average. Its competing phases and elements may have used one too. Put on one zero, their energies agreed within 0.13 meV per atom in nine of ten, but about one magnetic run in fifty ended in another state."}, "notes": ["A learned potential took the relaxation's first steps, and DFT finished it. No distortion of lower symmetry was looked for, except any that an order of spins or orbitals brings, so the crystal may be unstable against one.", "The hull is built from a list of measured and predicted phases of these elements, in the same method. Most of those were relaxed by a learned potential and then loosely by DFT, which in a few left the potential's cell as it was.", "In our tests the cohesive energies of 22 transition metals missed by 0.4 eV per atom on average, and a compound carries its elements' errors in proportion.", "The states at the Fermi level are averaged over about 0.1 eV.", "A label such as Sc1 counts that element's sites, in the structure's order.", "The formation energy is relative to hcp Sc (ferromagnetic in r²SCAN, unlike the real metal; the moments lower it by about 40 meV per atom), hcp Zn and fcc Al.", "Our list of phases has no other structure of this formula, so none was compared."], "values": {"formation_energy_eV_per_atom": -0.463, "energy_above_hull_meV_per_atom": 1, "cohesive_energy_eV_per_atom": 4.01, "band_gap_eV": 0.0, "states_at_fermi_level_per_eV_per_atom": 0.43, "unenhanced_sommerfeld_coefficient_mJ_per_K2_per_mol_of_atoms": 1.02, "density_g_per_cm3": 3.56, "volume_Å3_per_atom": 19.04, "magnetic_order": "none", "dimensions_of_bonding": 3, "is_polar": false, "nearest_neighbours_Å": {"Sc–Zn": 2.87, "Sc–Al": 2.89}, "neighbours": {"Sc1": "1 Zn at 2.87 Å, 7 Al (3 at 2.89, 3 at 2.93 and 1 at 2.94 Å) and 6 Sc (3 at 3.36 and 3 at 3.41 Å)", "Sc2": "5 Al (1 at 2.89, 3 at 2.93 and 1 at 2.95 Å), 3 Zn at 2.90 Å and 6 Sc (3 at 3.32 and 3 at 3.36 Å)", "Zn": "8 Sc (2 at 2.87 and 6 at 2.90 Å) [cube]", "Al1": "8 Sc (6 at 2.93 and 2 at 2.95 Å)", "Al2": "8 Sc (4 at 2.89, 3 at 2.93 and 1 at 2.94 Å)"}, "shortest_distances_of_other_pairs_Å": {"Al–Al": 3.36, "Zn–Al": 3.37}, "lowest_mixture_of_other_formulas": [{"formula": "Sc6ZnAl5", "space_group": "Cmmm", "share_of_atoms": 0.5, "formation_energy_eV_per_atom": -0.469, "structure_is_from": "Alexandria"}, {"formula": "Sc3ZnAl2", "space_group": "P4/mmm", "share_of_atoms": 0.5, "formation_energy_eV_per_atom": -0.458, "structure_is_from": "Alexandria"}], "energy_above_that_mixture_meV_per_atom": 1}, "structure": {"cell": {"a": 4.757, "c": 23.313}, "sites": [["Sc", "6c", 0, 0, 0.1232], ["Sc", "6c", 0, 0, 0.3732], ["Zn", "3a", 0, 0, 0], ["Al", "3b", 0, 0, 0.5], ["Al", "6c", 0, 0, 0.2494]], "relaxed_in": "r²SCAN", "before_relaxation": {"source": "a calculated one from the Alexandria database", "space_group": "R-3m", "cell": {"a": 4.77, "c": 23.368}, "sites": [["Sc", "6c", 0, 0, 0.1235], ["Sc", "6c", 0, 0, 0.3735], ["Zn", "3a", 0, 0, 0], ["Al", "3b", 0, 0, 0.5], ["Al", "6c", 0, 0, 0.2496]]}}, "notes_on_the_results": {"notes": ["The relaxed crystal is itself among the listed phases, one from Alexandria.", "No lower state came from starting with parallel or opposed spins."]}, "run_times": {"relaxation_and_ground_state": ["The learned potential PET-MAD, first guess at the structure, which DFT may not use (8 atoms): 13 s on 4 vCPUs (AMD EPYC).", "r²SCAN single point, 9 runs (8 atoms): from 6 s (64 k-points, spin-polarised) to 20 s (256 k-points, spin-polarised, light settings) on 4 vCPUs (Intel Xeon), summing to 1.8 min.", "r²SCAN single point, 2 runs (16 atoms, 128 k-points, spin-polarised, light settings): 8 s each on 16 vCPUs.", "r²SCAN relaxation (8 atoms, 256 k-points, 4 steps): 13 s on 4 vCPUs (Intel Xeon Platinum 8488C).", "r²SCAN single point with band energies (8 atoms, 256 k-points, bands at 154 k-points): 20 s on 4 vCPUs (Intel Xeon).", "Together these used 15 vCPU-minutes."]}}